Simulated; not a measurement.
{"formula": "C12H10Br2CdN4S4", "space_group": "P2_12_12", "property": "orbital make-up of the electronic states", "method": {"name": "r²SCAN+rVV10, with Löwdin's projections of the states", "program": "our DFT code", "known_error": "In our tests on 61 crystals, our DFT code and VASP agreed within 0.05 eV on a centre and 1 point on a share nine times in ten, but another choice of orbitals often changes a share by 10 to 60% of itself, and typically moves a centre by 0.1 eV, or by 0.3 for an early metal's d and 0.7 for a metal's p."}, "notes": ["Our DFT code projects the states on free atoms' orbitals, made orthogonal by Löwdin's method, and our own script averages over energy, so counts and shares are approximate.", "A shell's centre is the mean energy of the middle 80% of its filled states, over all its element's atoms, and its marks are the means around their 10% and 90% points. Its count includes its share of the bonds, so a formally empty shell has one too.", "In our tests against measurement (in arXiv:1505.05245 and arXiv:2007.11150), r²SCAN put the d states of Zn and Cd 1.6 to 3.2 eV too high.", "Energies are from the valence-band top, and states are counted down to −12 eV, or −17 for Cd 4d. A shell may have gaps between its marks, so its centre is a mean and needn't be a level. Weight in a distant band can pull a mark far out, and the centre too.", "The shares of the highest filled and the lowest empty state are means over any states that are degenerate with them. Those within 0.3 eV can differ, since a flatter band nearby can outweigh that state.", "The rest of the states lies in shells that aren't named, such as most elements' outer s, or in no orbital, as between the atoms. Most metals' empty p shells aren't projected on, so their neighbours' counts and shares take in part of that weight.", "These states are calculated without spin–orbit coupling, which would split Br 4p.", "The remaining notes are on the crystal's structure and ground state.", "In a crystal of molecules, the gap in r²SCAN+rVV10 was typically 35 to 45% narrower than by G₀W₀ in our tests."], "caution": "Some of these results are doubtful; see the notes after them.", "structure": {"cell": {"a": 10.907, "b": 16.499, "c": 4.932}, "sites": [["Cd", "2a", 0, 0, 0.2405], ["C", "4c", 0.0122, 0.3837, 0.2936], ["C", "4c", 0.0526, 0.2555, 0.5], ["C", "4c", 0.0829, 0.313, 0.3103], ["C", "4c", 0.0902, 0.6072, 0.4602], ["C", "4c", 0.1159, 0.6672, 0.6456], ["C", "4c", 0.1766, 0.8508, 0.2633], ["N", "4c", 0.0437, 0.7327, 0.6647], ["N", "4c", 0.182, 0.7981, 0.1044], ["H", "4c", 0.0675, 0.7751, 0.8092], ["H", "4c", 0.1025, 0.1994, 0.528], ["H", "4c", 0.1492, 0.5544, 0.4496], ["H", "4c", 0.161, 0.3031, 0.1779], ["H", "4c", 0.1921, 0.6639, 0.7867], ["S", "4c", 0.0652, 0.4559, 0.0585], ["S", "4c", 0.1677, 0.9224, 0.4954], ["Br", "4c", 0.1285, 0.0989, 0.945]], "relaxed_in": "r²SCAN+rVV10", "starting_structure": "a measured one from the Crystallography Open Database"}, "values": {"filled_shells": {"Cd 4d": {"electrons_per_atom": 10.0, "centre_eV": -7.24, "lower_mark_eV": -7.5, "upper_mark_eV": -6.6}, "C 2p": {"electrons_per_atom": 2.6, "centre_eV": -5.24, "lower_mark_eV": -9.4, "upper_mark_eV": -2.0}, "N 2p": {"electrons_per_atom": 3.5, "centre_eV": -4.61, "lower_mark_eV": -9.8, "upper_mark_eV": -0.8}, "H 1s": {"electrons_per_atom": 0.6, "centre_eV": -6.75, "lower_mark_eV": -10.3, "upper_mark_eV": -4.4}, "S 3p": {"electrons_per_atom": 4.1, "centre_eV": -2.78, "lower_mark_eV": -6.6, "upper_mark_eV": -0.3}, "Br 4p": {"electrons_per_atom": 5.7, "centre_eV": -0.98, "lower_mark_eV": -2.3, "upper_mark_eV": -0.4}}, "shares_within_0.3_eV_of_the_valence_band_top_percent": {"S 3p": 56, "Br 4p": 21, "N 2p": 20, "C 2p": 2, "Cd 4d": 1, "the rest": 1}, "shares_within_0.3_eV_of_the_conduction_band_bottom_percent": {"C 2p": 67, "N 2p": 19, "S 3p": 7, "the rest": 6}, "shares_of_the_highest_filled_state_percent": {"S 3p": 56, "N 2p": 21, "Br 4p": 20, "C 2p": 1, "the rest": 1}, "shares_of_the_lowest_empty_state_percent": {"C 2p": 68, "N 2p": 18, "S 3p": 6, "the rest": 7}}, "ground_state": {"method": "r²SCAN+rVV10", "program": "our DFT code", "energy_above_hull_meV_per_atom": 238, "magnetic_order": "none"}, "notes_on_the_results": {"notes": ["What a shell has below the lowest energy that is counted, as in the 2s bands of N, O and F, is left out, so its count can be short. That limit may run through a band here, so the marks and centres of H 1s may depend on it."]}, "run_times": {"this_property": ["Our DFT code, r²SCAN+rVV10 single point with density of states (66 atoms, 45 k-points, 220-point k-mesh for the density of states): 5.9 min on 16 vCPUs (Intel Xeon)."]}}